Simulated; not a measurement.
{"subject": "A step of wet etching: the Si–O bond of Si(OH)₃–OCH₃, attacked in water by water, with 3 further water molecules", "context": "The cluster is a free molecule that stands for one site of deposited SiO₂, with no lattice to hold it. The etchant is met in rinses and every aqueous bath. Clusters and etchants are crossed systematically, so this needn't be a workable etch, and one step's rate isn't a film's etch rate.", "cluster_smiles": "C[O:2][Si:1](O)(O)O", "etchant_smiles": "[OH2:3]", "numbered_atoms": "1 is the centre, 2 leaves it, and 3 or an atom like it attacks. Protons on N, O, S and halogens are free to move, so the names are of the starting forms.", "total_charge": 0, "method": {"search": "A learned potential (OrbMol-v2), with a correction for the solvent that we fitted to DFT, searched at random for the complexes, intermediates and saddles, with protons passing directly or by way of the other molecules. It kept only paths on which the named etchant breaks the named bond, though a water may bind the centre too, and which leave the cluster's other bonds whole. So an attack by another of the molecules, on another bond or on a capping group may be faster. Most of that search ran on a quicker network that we taught to copy the potential, which then refined the lowest. All structures are closed shells, so no path by way of radicals, or of the solid's own electrons and holes, was searched.", "structures_and_vibrations": "B3LYP-D4 in PySCF, in a C-PCM continuum of water with SMD's radii (but at least 2 Å for metals), then converged the lowest candidates, followed each saddle downhill to both its ends by relaxations in short steps, and gave the vibrations, by differences of its forces. Its basis is def2-SVP on H to F, and def2-TZVP on heavier atoms without the main groups' f functions, with diffuse functions on N, chalcogens and halogens. Every structure, vibration and energy here is from DFT or beyond. ", "energies": "Final energies are single points by PySCF, in the def2-TZVPD basis with density fitting, in SMD's continuum of water at 25 °C, with SMD18's radii for Br and I and at least 2 Å for each metal. Elements past Kr have def2's scalar-relativistic core potentials, and there is no other relativity, no spin–orbit coupling and no counterpoise correction. The second continuum is C-PCM, with 1.2 times the van der Waals radii (1.32 Å for H, and at least 2.4 Å for metals) and no surface tensions. The values in a vacuum are on the same structures. There most ions with two or more negative charges don't bind their last electrons, which only the basis holds in. CCSD(T) is a composite estimate of its basis limit in a vacuum, with ωB97M-V's solvation energy added: Hartree–Fock in quadruple zeta, MP2's correlation extrapolated from triple and quadruple zeta (both by PySCF), and Psi4's DLPNO-CCSD(T) less its local MP2 in triple zeta, with its normal cut-offs, but for a tight one on pairs and looser ones on triples. The bases are jun-cc-pV(n+d)Z for H, B to F and Al to Cl, cc-pwCVnZ for the d block, and aug-cc-pwCVnZ less its highest diffuse shell for the heavier p block, with core potentials from Cu on. The d block's outer cores and the heavier p block's d shells are correlated, and other cores are frozen. On 14 small reactions of ours, the local approximation was 0.014 eV (0.6% of their mean size) from canonical CCSD(T) on average, and at most 0.04 eV (3%), and bound every complex a little too weakly.", "charges_and_bond_orders": "Charges, Wiberg's bond orders (both in intrinsic atomic orbitals) and frontier levels are ωB97M-V's in SMD. Atoms are numbered by their lines in that point's own structure, and angles are in degrees.", "free_energies": "A free energy adds to each method's energy the zero-point and thermal terms of a rigid rotor and harmonic oscillator, with Grimme's free-rotor entropy for soft modes, at 1 mol/L. Each state is the lowest arrangement that was found for it, with no symmetry number or entropy of conformers, so values are for one bond. Changes of conformer and of hydrogen bonds, the moves of protons away from an intermediate's centre or within the reactants' and products' complexes, and a metal's uptake of water are all taken to be fast.", "barriers_and_rates": "The barrier is the largest rise in free energy along the path, from the separate reactants, their complex, or any intermediate that is reached before that rise's top. B3LYP-D4, with estimated thermal terms, judges which minima off the path are so reached. But where such a minimum seemed deep enough to raise the barrier, and its way in lay within about 30 kJ/mol of that top, ωB97M-V at 25 °C settles it for all methods. Every method's barrier is along the path that is lowest by ωB97M-V, which needn't be its own lowest. Rates are Eyring's, with no tunnelling or recrossing. The continuum is that of pure water at 25 °C at every temperature, which is a rough stand-in for a hot or concentrated bath, and its own entropy is counted in the energy. Bringing molecules together costs a gas's entropy here, so a barrier from the separate reactants probably grows too fast with temperature, by roughly 15 kJ/mol in 100 K, and these rates give no reliable activation energy."}, "known_errors": "These calculations missed their check against measurements, in every method. On 31 measured rates of molecules in water, ωB97M-V's barriers are 13 kJ/mol (17%) off on average, which is over a hundredfold in rate. It orders 49 of 53 clearly different pairs of molecules' rates rightly, but its differences are about as far off as the measured ones are large. Against 19 etch rates of Si, Ge and their compounds, each taken as one site's barrier, it's 27 kJ/mol (30%) off, and orders only 16 of 21 clear pairs rightly, so it doesn't predict selectivities. Its 22 activation energies are 30 kJ/mol (51%) too low on average. No molecule tested an oxidation, fluoride's attack on Si, or any bond of Si or Ge but Si–O, and nothing tested HfO₂, ZrO₂, a low-k film or any III–V compound but AlN. For Si–O bonds, ωB97M-V's barriers are 13 kJ/mol (19%) too high on average for four methylsiloxanes with H₃O⁺ and OH⁻, but 30 (30%) too low against six etch rates of silica. In our own tests, three new searches in place of the one, with an earlier and less thorough way of following them up, moved 102 barriers by 4 kJ/mol (6%) on average, 13 of them by over 10, and by at most 26. Converging and vibrating the structures again in a triple-zeta basis on every atom moved 21 smaller cases' barriers by 1.2 kJ/mol (1.4%) on average, and by at most 4. The forces leave out the grid's response. Adding it, on a finer grid, moved 34 structures' free energies by 0.3 kJ/mol on average (0.4% of a typical barrier), and by at most 3.", "separate_reactants": {"about": "The zero of every level is the cluster alone at 1 mol/L, and the etchant together with its waters at 13.8 mol/L, which is pure water's 55.3 shared among such clusters, each in the continuum.", "cluster": {"centre": "Si3", "centre's_charge": 1.97, "centre's_neighbours": [{"atoms": "Si3–O2", "group": "O(C), which leaves", "length_ang": 1.628, "bond_order": 0.73, "charge": -0.78, "hydrogen_bonds_accepted": 0}, {"atoms": "Si3–O4", "group": "OH", "length_ang": 1.635, "bond_order": 0.75, "charge": -0.92, "hydrogen_bonds_accepted": 0, "angle_from_the_leaving_atom": 114}, {"atoms": "Si3–O5", "group": "OH", "length_ang": 1.634, "bond_order": 0.75, "charge": -0.92, "hydrogen_bonds_accepted": 0, "angle_from_the_leaving_atom": 108}, {"atoms": "Si3–O6", "group": "OH", "length_ang": 1.634, "bond_order": 0.75, "charge": -0.92, "hydrogen_bonds_accepted": 0, "angle_from_the_leaving_atom": 107}], "highest_filled_eV": -10.908, "lowest_empty_eV": 0.678}, "etchant_with_its_waters": {"molecules": "4 H₂O", "highest_filled_eV": -11.552}}, "mechanism": "associative: the centre takes a new group, and the bond breaks afterwards", "lowest_path_found": [{"point": "the reactants' complex", "molecules": "SiCH₆O₄ + 4 H₂O", "free_energy_at_25_C_kJ_per_mol": {"ωB97M-V": 9.4, "PBE0-D3(BJ)": 3.6, "r²SCAN-D4": 2.4, "LC-ωPBE-D3(BJ)": 9.6, "CCSD(T)": 11.4, "ωB97M-V in C-PCM": 8.7}, "energy_without_thermal_terms_by_ωB97M-V_kJ_per_mol": -42.9, "centre": "Si3", "centre's_charge": 1.94, "centre's_neighbours": [{"atoms": "Si3–O2", "group": "O(C), which leaves", "length_ang": 1.653, "bond_order": 0.67, "charge": -0.75, "hydrogen_bonds_accepted": 1}, {"atoms": "Si3–O4", "group": "OH", "length_ang": 1.623, "bond_order": 0.78, "charge": -0.95, "hydrogen_bonds_accepted": 0, "angle_from_the_leaving_atom": 106}, {"atoms": "Si3–O5", "group": "OH", "length_ang": 1.639, "bond_order": 0.75, "charge": -0.92, "hydrogen_bonds_accepted": 0, "angle_from_the_leaving_atom": 111}, {"atoms": "Si3–O6", "group": "OH", "length_ang": 1.624, "bond_order": 0.78, "charge": -0.94, "hydrogen_bonds_accepted": 0, "angle_from_the_leaving_atom": 111}]}, {"point": "saddle 1", "what": "Between the two ends of its descents, Si3–O8 forms.", "unstable_mode_per_cm": "135i", "that_mode_mostly_changes": ["Si3–O8"], "free_energy_at_25_C_kJ_per_mol": {"ωB97M-V": 55.1, "PBE0-D3(BJ)": 59.1, "r²SCAN-D4": 53.7, "LC-ωPBE-D3(BJ)": 60.1, "CCSD(T)": 59.1, "ωB97M-V in C-PCM": 55.6}, "energy_without_thermal_terms_by_ωB97M-V_kJ_per_mol": 2.7, "centre": "Si3", "centre's_charge": 1.9, "centre's_neighbours": [{"atoms": "Si3–O2", "group": "O(C), which leaves", "length_ang": 1.677, "bond_order": 0.66, "charge": -0.78, "hydrogen_bonds_accepted": 0}, {"atoms": "Si3–O4", "group": "OH", "length_ang": 1.67, "bond_order": 0.69, "charge": -0.88, "hydrogen_bonds_accepted": 1, "angle_from_the_leaving_atom": 101}, {"atoms": "Si3–O5", "group": "OH", "length_ang": 1.662, "bond_order": 0.7, "charge": -0.89, "hydrogen_bonds_accepted": 1, "angle_from_the_leaving_atom": 97}, {"atoms": "Si3–O6", "group": "OH", "length_ang": 1.648, "bond_order": 0.74, "charge": -0.91, "hydrogen_bonds_accepted": 0, "angle_from_the_leaving_atom": 99}, {"atoms": "Si3–O8", "group": "OH₂", "length_ang": 2.219, "bond_order": 0.24, "charge": -0.74, "hydrogen_bonds_accepted": 0, "angle_from_the_leaving_atom": 175}], "other_imaginary_modes_counted_as_real_per_cm": ["7i"]}, {"point": "intermediate 1", "what": "an adduct", "molecules": "SiCH₈O₅ + 3 H₂O", "free_energy_at_25_C_kJ_per_mol": {"ωB97M-V": 55.0, "PBE0-D3(BJ)": 57.4, "r²SCAN-D4": 51.5, "LC-ωPBE-D3(BJ)": 58.5, "CCSD(T)": 58.9, "ωB97M-V in C-PCM": 56.8}, "energy_without_thermal_terms_by_ωB97M-V_kJ_per_mol": 0.4, "centre": "Si3", "centre's_charge": 1.89, "centre's_neighbours": [{"atoms": "Si3–O2", "group": "O(C), which leaves", "length_ang": 1.701, "bond_order": 0.61, "charge": -0.75, "hydrogen_bonds_accepted": 1}, {"atoms": "Si3–O4", "group": "OH", "length_ang": 1.662, "bond_order": 0.72, "charge": -0.92, "hydrogen_bonds_accepted": 0, "angle_from_the_leaving_atom": 100}, {"atoms": "Si3–O5", "group": "OH", "length_ang": 1.654, "bond_order": 0.73, "charge": -0.91, "hydrogen_bonds_accepted": 0, "angle_from_the_leaving_atom": 97}, {"atoms": "Si3–O6", "group": "OH", "length_ang": 1.664, "bond_order": 0.7, "charge": -0.89, "hydrogen_bonds_accepted": 1, "angle_from_the_leaving_atom": 96}, {"atoms": "Si3–O9", "group": "OH₂", "length_ang": 2.131, "bond_order": 0.27, "charge": -0.72, "hydrogen_bonds_accepted": 0, "angle_from_the_leaving_atom": 180}], "imaginary_modes_counted_as_real_per_cm": ["28i"]}, {"point": "saddle 2", "what": "Between the two ends of its descents, H17 moves from O7 to O10, H21 moves from O9 to O7 and H23 moves from O10 to O2.", "unstable_mode_per_cm": "519i", "that_mode_mostly_changes": ["O9–H21", "O7–H21"], "free_energy_at_25_C_kJ_per_mol": {"ωB97M-V": 88.8, "PBE0-D3(BJ)": 84.0, "r²SCAN-D4": 74.1, "LC-ωPBE-D3(BJ)": 87.2, "CCSD(T)": 96.4, "ωB97M-V in C-PCM": 97.8}, "energy_without_thermal_terms_by_ωB97M-V_kJ_per_mol": 31.7, "centre": "Si3", "centre's_charge": 1.87, "centre's_neighbours": [{"atoms": "Si3–O2", "group": "O(C), which leaves", "length_ang": 1.755, "bond_order": 0.55, "charge": -0.74, "hydrogen_bonds_accepted": 1}, {"atoms": "Si3–O4", "group": "OH", "length_ang": 1.692, "bond_order": 0.66, "charge": -0.89, "hydrogen_bonds_accepted": 1, "angle_from_the_leaving_atom": 88}, {"atoms": "Si3–O5", "group": "OH", "length_ang": 1.685, "bond_order": 0.7, "charge": -0.92, "hydrogen_bonds_accepted": 0, "angle_from_the_leaving_atom": 94}, {"atoms": "Si3–O6", "group": "OH", "length_ang": 1.748, "bond_order": 0.6, "charge": -0.96, "hydrogen_bonds_accepted": 0, "angle_from_the_leaving_atom": 173}, {"atoms": "Si3–O9", "group": "OH₂", "length_ang": 1.757, "bond_order": 0.54, "charge": -0.76, "hydrogen_bonds_accepted": 0, "angle_from_the_leaving_atom": 88}], "other_changing_bonds": [{"atoms": "O7–H17", "length_ang": 1.024, "bond_order": 0.66}, {"atoms": "O7–H21", "length_ang": 1.209, "bond_order": 0.42}, {"atoms": "O9–H21", "length_ang": 1.204, "bond_order": 0.41}, {"atoms": "O10–H17", "length_ang": 1.569, "bond_order": 0.18}]}, {"point": "intermediate 2", "what": "an adduct", "molecules": "SiCH₈O₅ + 3 H₂O", "free_energy_at_25_C_kJ_per_mol": {"ωB97M-V": 51.0, "PBE0-D3(BJ)": 54.8, "r²SCAN-D4": 48.1, "LC-ωPBE-D3(BJ)": 55.0, "CCSD(T)": 55.3, "ωB97M-V in C-PCM": 54.6}, "energy_without_thermal_terms_by_ωB97M-V_kJ_per_mol": -9.9, "centre": "Si3", "centre's_charge": 1.89, "centre's_neighbours": [{"atoms": "Si3–O2", "group": "OH(C), which leaves", "length_ang": 2.059, "bond_order": 0.3, "charge": -0.57, "hydrogen_bonds_accepted": 0}, {"atoms": "Si3–O4", "group": "OH", "length_ang": 1.66, "bond_order": 0.73, "charge": -0.91, "hydrogen_bonds_accepted": 0, "angle_from_the_leaving_atom": 85}, {"atoms": "Si3–O5", "group": "OH", "length_ang": 1.701, "bond_order": 0.65, "charge": -0.95, "hydrogen_bonds_accepted": 0, "angle_from_the_leaving_atom": 178}, {"atoms": "Si3–O6", "group": "OH", "length_ang": 1.673, "bond_order": 0.68, "charge": -0.89, "hydrogen_bonds_accepted": 1, "angle_from_the_leaving_atom": 81}, {"atoms": "Si3–O10", "group": "OH", "length_ang": 1.67, "bond_order": 0.68, "charge": -0.88, "hydrogen_bonds_accepted": 1, "angle_from_the_leaving_atom": 83}]}, {"point": "saddle 3", "what": "Between the two ends of its descents, Si3–O2 breaks.", "unstable_mode_per_cm": "125i", "that_mode_mostly_changes": ["O2–Si3"], "free_energy_at_25_C_kJ_per_mol": {"ωB97M-V": 54.5, "PBE0-D3(BJ)": 59.2, "r²SCAN-D4": 53.2, "LC-ωPBE-D3(BJ)": 61.0, "CCSD(T)": 58.1, "ωB97M-V in C-PCM": 56.8}, "energy_without_thermal_terms_by_ωB97M-V_kJ_per_mol": -0.2, "centre": "Si3", "centre's_charge": 1.92, "centre's_neighbours": [{"atoms": "Si3–O2", "group": "OH(C), which leaves", "length_ang": 2.356, "bond_order": 0.18, "charge": -0.6, "hydrogen_bonds_accepted": 0}, {"atoms": "Si3–O4", "group": "OH", "length_ang": 1.658, "bond_order": 0.71, "charge": -0.88, "hydrogen_bonds_accepted": 1, "angle_from_the_leaving_atom": 78}, {"atoms": "Si3–O5", "group": "OH", "length_ang": 1.647, "bond_order": 0.74, "charge": -0.91, "hydrogen_bonds_accepted": 0, "angle_from_the_leaving_atom": 78}, {"atoms": "Si3–O6", "group": "OH", "length_ang": 1.676, "bond_order": 0.7, "charge": -0.93, "hydrogen_bonds_accepted": 0, "angle_from_the_leaving_atom": 177}, {"atoms": "Si3–O9", "group": "OH", "length_ang": 1.657, "bond_order": 0.7, "charge": -0.88, "hydrogen_bonds_accepted": 1, "angle_from_the_leaving_atom": 79}]}, {"point": "the products' complex", "molecules": "SiH₄O₄ + CH₄O + 3 H₂O", "free_energy_at_25_C_kJ_per_mol": {"ωB97M-V": 9.6, "PBE0-D3(BJ)": 4.3, "r²SCAN-D4": 3.0, "LC-ωPBE-D3(BJ)": 12.1, "CCSD(T)": 10.6, "ωB97M-V in C-PCM": 10.1}, "energy_without_thermal_terms_by_ωB97M-V_kJ_per_mol": -46.5, "centre": "Si3", "centre's_charge": 1.94, "centre's_neighbours": [{"atoms": "Si3–O2", "group": "OH(C), which leaves", "length_ang": 3.66, "bond_order": 0, "charge": -0.58, "hydrogen_bonds_accepted": 2}, {"atoms": "Si3–O4", "group": "OH", "length_ang": 1.636, "bond_order": 0.75, "charge": -0.92, "hydrogen_bonds_accepted": 0}, {"atoms": "Si3–O5", "group": "OH", "length_ang": 1.636, "bond_order": 0.75, "charge": -0.95, "hydrogen_bonds_accepted": 0}, {"atoms": "Si3–O6", "group": "OH", "length_ang": 1.636, "bond_order": 0.75, "charge": -0.94, "hydrogen_bonds_accepted": 0}, {"atoms": "Si3–O8", "group": "OH", "length_ang": 1.64, "bond_order": 0.74, "charge": -0.95, "hydrogen_bonds_accepted": 0}]}], "barrier": {"at_25_C_kJ_per_mol": {"ωB97M-V": 88.8, "PBE0-D3(BJ)": 84.0, "r²SCAN-D4": 74.1, "LC-ωPBE-D3(BJ)": 87.2, "CCSD(T)": 96.4, "ωB97M-V in C-PCM": 97.8}, "range_over_the_methods_kJ_per_mol": 23.7, "that_range_as_percent_of_ωB97M-V's_barrier": 27, "by_ωB97M-V_it_runs": "from the separate reactants to saddle 2", "its_parts_by_ωB97M-V_kJ_per_mol": {"energy_in_a_vacuum": 35.5, "the_continuum": -3.9, "zero_point_energy": 7.1, "thermal_enthalpy": -6.5, "minus_T_times_entropy": 56.5}, "the_same_rise_by_the_structures'_B3LYP-D4_kJ_per_mol": 94.9}, "rates": [{"celsius": 25, "barrier_by_ωB97M-V_kJ_per_mol": 88.8, "log10_of_the_rate_per_second_in_pure_water": {"ωB97M-V": -2.8, "PBE0-D3(BJ)": -1.9, "r²SCAN-D4": -0.2, "LC-ωPBE-D3(BJ)": -2.5, "CCSD(T)": -4.1, "ωB97M-V in C-PCM": -4.3}}, {"celsius": 80, "barrier_by_ωB97M-V_kJ_per_mol": 99.3, "log10_of_the_rate_per_second_in_pure_water": {"ωB97M-V": -1.8, "PBE0-D3(BJ)": -1.1, "r²SCAN-D4": 0.3, "LC-ωPBE-D3(BJ)": -1.6, "CCSD(T)": -3.0, "ωB97M-V in C-PCM": -3.2}}, {"celsius": 160, "barrier_by_ωB97M-V_kJ_per_mol": 114.8, "log10_of_the_rate_per_second_in_pure_water": {"ωB97M-V": -0.9, "PBE0-D3(BJ)": -0.3, "r²SCAN-D4": 0.9, "LC-ωPBE-D3(BJ)": -0.7, "CCSD(T)": -1.8, "ωB97M-V in C-PCM": -2.0}}], "another_path": {"mechanism": "associative: the centre takes a new group, and the bond breaks afterwards", "points": ["the reactants' complex", "saddle 1", "intermediate 1", {"point": "saddle 4", "what": "Between the two ends of its descents, H24 moves from O10 to O7.", "unstable_mode_per_cm": "453i", "that_mode_mostly_changes": ["O10–H24", "O7–H24"], "free_energy_at_25_C_kJ_per_mol": {"ωB97M-V": 85.2, "PBE0-D3(BJ)": 81.0, "r²SCAN-D4": 71.9, "LC-ωPBE-D3(BJ)": 82.5, "CCSD(T)": 93.6, "ωB97M-V in C-PCM": 95.0}, "energy_without_thermal_terms_by_ωB97M-V_kJ_per_mol": 32.2, "note": "By ωB97M-V, with the thermal terms, it lies under a neighbouring minimum, and so is no barrier from that side.", "centre": "Si3", "centre's_charge": 1.87, "centre's_neighbours": [{"atoms": "Si3–O2", "group": "O(C), which leaves", "length_ang": 1.744, "bond_order": 0.54, "charge": -0.74, "hydrogen_bonds_accepted": 1}, {"atoms": "Si3–O4", "group": "OH", "length_ang": 1.685, "bond_order": 0.69, "charge": -0.92, "hydrogen_bonds_accepted": 0, "angle_from_the_leaving_atom": 91}, {"atoms": "Si3–O5", "group": "OH", "length_ang": 1.762, "bond_order": 0.59, "charge": -0.96, "hydrogen_bonds_accepted": 0, "angle_from_the_leaving_atom": 173}, {"atoms": "Si3–O6", "group": "OH", "length_ang": 1.684, "bond_order": 0.69, "charge": -0.92, "hydrogen_bonds_accepted": 0, "angle_from_the_leaving_atom": 88}, {"atoms": "Si3–O10", "group": "OH", "length_ang": 1.751, "bond_order": 0.54, "charge": -0.77, "hydrogen_bonds_accepted": 1, "angle_from_the_leaving_atom": 88}], "other_changing_bonds": [{"atoms": "O7–H24", "length_ang": 1.202, "bond_order": 0.42}, {"atoms": "O10–H24", "length_ang": 1.205, "bond_order": 0.41}]}, {"point": "intermediate 3", "what": "an adduct", "molecules": "SiCH₇O₅⁻ + H₃O⁺ + 2 H₂O", "free_energy_at_25_C_kJ_per_mol": {"ωB97M-V": 90.5, "PBE0-D3(BJ)": 86.3, "r²SCAN-D4": 76.4, "LC-ωPBE-D3(BJ)": 90.1, "CCSD(T)": 98.4, "ωB97M-V in C-PCM": 99.0}, "energy_without_thermal_terms_by_ωB97M-V_kJ_per_mol": 22.8, "centre": "Si3", "centre's_charge": 1.86, "centre's_neighbours": [{"atoms": "Si3–O2", "group": "O(C), which leaves", "length_ang": 1.775, "bond_order": 0.53, "charge": -0.74, "hydrogen_bonds_accepted": 1}, {"atoms": "Si3–O4", "group": "OH", "length_ang": 1.69, "bond_order": 0.7, "charge": -0.92, "hydrogen_bonds_accepted": 0, "angle_from_the_leaving_atom": 92}, {"atoms": "Si3–O5", "group": "OH", "length_ang": 1.759, "bond_order": 0.59, "charge": -0.97, "hydrogen_bonds_accepted": 0, "angle_from_the_leaving_atom": 175}, {"atoms": "Si3–O6", "group": "OH", "length_ang": 1.715, "bond_order": 0.61, "charge": -0.86, "hydrogen_bonds_accepted": 1, "angle_from_the_leaving_atom": 87}, {"atoms": "Si3–O10", "group": "OH", "length_ang": 1.705, "bond_order": 0.64, "charge": -0.89, "hydrogen_bonds_accepted": 1, "angle_from_the_leaving_atom": 90}]}, {"point": "saddle 5", "what": "Between the two ends of its descents, H17 moves from O7 to O10 and H23 moves from O10 to O2.", "unstable_mode_per_cm": "662i", "that_mode_mostly_changes": ["O7–H17", "O10–H17"], "free_energy_at_25_C_kJ_per_mol": {"ωB97M-V": 88.9, "PBE0-D3(BJ)": 82.2, "r²SCAN-D4": 70.8, "LC-ωPBE-D3(BJ)": 86.4, "CCSD(T)": 98.3, "ωB97M-V in C-PCM": 99.4}, "energy_without_thermal_terms_by_ωB97M-V_kJ_per_mol": 27.6, "note": "By ωB97M-V, with the thermal terms, it lies under a neighbouring minimum, and so is no barrier from that side.", "centre": "Si3", "centre's_charge": 1.86, "centre's_neighbours": [{"atoms": "Si3–O2", "group": "O(C), which leaves", "length_ang": 1.802, "bond_order": 0.5, "charge": -0.72, "hydrogen_bonds_accepted": 1}, {"atoms": "Si3–O4", "group": "OH", "length_ang": 1.714, "bond_order": 0.63, "charge": -0.89, "hydrogen_bonds_accepted": 1, "angle_from_the_leaving_atom": 89}, {"atoms": "Si3–O5", "group": "OH", "length_ang": 1.701, "bond_order": 0.65, "charge": -0.89, "hydrogen_bonds_accepted": 1, "angle_from_the_leaving_atom": 88}, {"atoms": "Si3–O6", "group": "OH", "length_ang": 1.752, "bond_order": 0.59, "charge": -0.96, "hydrogen_bonds_accepted": 0, "angle_from_the_leaving_atom": 178}, {"atoms": "Si3–O9", "group": "OH", "length_ang": 1.68, "bond_order": 0.7, "charge": -0.92, "hydrogen_bonds_accepted": 0, "angle_from_the_leaving_atom": 89}], "other_changing_bonds": [{"atoms": "O2–H23", "length_ang": 1.476, "bond_order": 0.21}, {"atoms": "O7–H17", "length_ang": 1.222, "bond_order": 0.41}, {"atoms": "O10–H17", "length_ang": 1.202, "bond_order": 0.43}, {"atoms": "O10–H23", "length_ang": 1.049, "bond_order": 0.62}]}, "intermediate 2", "saddle 3", "the products' complex"], "barrier_at_25_C_kJ_per_mol": {"ωB97M-V": 90.5, "PBE0-D3(BJ)": 86.3, "r²SCAN-D4": 76.4, "LC-ωPBE-D3(BJ)": 90.1, "CCSD(T)": 98.4, "ωB97M-V in C-PCM": 99.4}}, "net_reaction": {"about": "That bond's reaction with the neutral reagent, between separate molecules in the continuum with no explicit water, each at 1 mol/L but for water, which is pure. Against eight measured equilibria, ωB97M-V's net reactions are 28 kJ/mol (109%) too favourable for the four in which HF replaces a borate's OH, and 6 (47%) off on average for the rest.", "smiles": "CO[Si](O)(O)O + O >> CO + O[Si](O)(O)O", "free_energy_at_25_C_kJ_per_mol": {"ωB97M-V": -9.3, "PBE0-D3(BJ)": -10.3, "r²SCAN-D4": -10.4, "LC-ωPBE-D3(BJ)": -9.3, "CCSD(T)": -8.4, "ωB97M-V in C-PCM": -9.3}, "energy_without_thermal_terms_by_ωB97M-V_kJ_per_mol": 1.3}, "other_saddles_or_held_points": {"about": "These are the structures' own B3LYP-D4 energies, with no thermal terms, above the reactants' complex. None is on the paths above.", "list": [{"between": ["the reactants' complex", "intermediate 2"], "is_a_saddle": true, "energy_kJ_per_mol": 94.6, "changing_bonds_ang": ["O–H 1.26", "O–H 1.16", "O–H 1.03", "O–H 1.53"]}]}, "starts_in_the_search": 9859, "series": ["Si(OH)₃ bound to a precursor's leftover group, in which what changes is the group that leaves", "Si(OH)₃–OCH₃ with each etchant"], "structures_ang": {"the separate cluster": ["C 0.261 1.029 1.605", "O 0.494 -0.170 0.859", "Si -0.060 -0.488 -0.638", "O -1.689 -0.574 -0.744", "O 0.528 -1.945 -1.089", "O 0.415 0.753 -1.590", "H 0.673 1.904 1.078", "H -0.818 1.183 1.771", "H 0.762 0.927 2.577", "H -2.152 -1.304 -0.304", "H 1.480 -2.113 -1.018", "H 0.107 0.798 -2.508"], "the reactants' complex": ["C 2.522 0.553 -0.491", "O 1.178 1.008 -0.290", "Si 0.017 1.027 -1.467", "O -1.322 1.627 -0.775", "O 0.471 1.986 -2.717", "O -0.154 -0.446 -2.130", "O -1.049 -1.437 1.822", "O 0.490 0.717 2.337", "O -2.977 -0.044 0.480", "O -0.016 -2.524 -0.463", "H 2.538 -0.524 -0.722", "H 3.002 1.108 -1.312", "H 3.082 0.730 0.438", "H -1.954 1.007 -0.310", "H 0.522 2.942 -2.573", "H -0.096 -1.241 -1.527", "H -1.226 -1.967 2.614", "H -0.483 -0.673 2.115", "H -0.043 1.475 2.621", "H 0.730 0.909 1.398", "H -2.369 -0.630 0.995", "H -3.425 -0.630 -0.149", "H 0.906 -2.780 -0.306", "H -0.346 -2.195 0.410"], "saddle 1": ["C -0.158 0.200 -3.284", "O 0.779 0.598 -2.294", "Si 0.469 0.606 -0.645", "O 0.277 -1.024 -0.339", "O 1.915 1.281 -0.181", "O -0.916 1.500 -0.646", "O 2.860 0.262 2.223", "O 0.188 0.743 1.552", "O -1.893 -0.613 2.630", "O -2.251 -1.972 0.292", "H 0.343 0.199 -4.263", "H -1.014 0.894 -3.328", "H -0.545 -0.817 -3.092", "H 0.568 -1.586 -1.075", "H 2.503 1.470 -0.928", "H -1.294 1.725 0.215", "H 2.813 0.684 1.338", "H 3.258 0.930 2.801", "H -0.556 0.227 1.965", "H 1.009 0.496 2.029", "H -2.159 -1.149 1.842", "H -2.638 -0.017 2.799", "H -1.344 -1.701 0.018", "H -2.213 -2.937 0.371"], "intermediate 1": ["C 1.615 -2.668 0.244", "O 0.497 -1.803 0.386", "Si 0.137 -0.509 -0.659", "O -0.233 -1.345 -2.047", "O 1.608 0.239 -0.561", "O -1.129 0.089 0.240", "O -0.975 2.550 1.480", "O -1.389 -1.838 2.288", "O -0.326 1.112 -1.962", "O -0.104 3.537 -0.894", "H 2.560 -2.128 0.420", "H 1.527 -3.478 0.984", "H 1.654 -3.119 -0.763", "H -0.269 -2.306 -1.929", "H 1.786 0.966 -1.173", "H -1.372 -0.477 1.006", "H -0.288 2.489 2.161", "H -1.023 1.649 1.081", "H -0.585 -2.015 1.740", "H -1.052 -1.520 3.139", "H -1.194 1.018 -2.384", "H -0.731 4.193 -1.236", "H -0.295 2.041 -1.585", "H -0.417 3.325 0.022"], "saddle 2": ["C -1.035 -1.995 0.220", "O 0.049 -1.096 0.040", "Si 0.247 -0.119 -1.404", "O 1.740 0.392 -0.793", "O 0.153 -1.438 -2.448", "O 0.301 0.971 -2.770", "O -1.834 1.243 1.374", "O 2.324 1.662 1.588", "O -1.169 0.791 -0.899", "O 0.213 0.091 2.429", "H -1.994 -1.560 -0.111", "H -0.876 -2.940 -0.331", "H -1.121 -2.240 1.290", "H 2.164 1.013 -1.403", "H 0.185 -2.306 -2.024", "H 0.710 0.582 -3.554", "H -1.070 0.839 1.923", "H -2.639 0.749 1.605", "H 2.160 1.189 0.736", "H 3.201 1.367 1.875", "H -1.531 1.000 0.230", "H -1.422 1.509 -1.501", "H 0.271 -0.417 1.572", "H 0.972 0.714 2.357"], "intermediate 2": ["C -1.332 1.476 -1.121", "O -1.159 0.319 -0.293", "Si -0.246 0.359 1.552", "O -1.685 0.991 2.085", "O 0.544 0.421 3.057", "O -0.156 -1.287 1.263", "O 2.242 0.451 -1.475", "O 1.504 -2.153 -0.873", "O -0.929 -1.682 -2.004", "O 0.869 1.320 0.765", "H -0.413 1.693 -1.686", "H -2.166 1.302 -1.816", "H -1.572 2.329 -0.474", "H -2.419 0.960 1.456", "H -0.001 0.202 3.825", "H 0.185 -1.776 2.027", "H 1.760 0.818 -0.697", "H 1.890 -1.286 -1.142", "H -0.035 -2.007 -1.727", "H 1.023 -1.933 -0.047", "H -1.535 -2.419 -1.833", "H -1.067 -0.495 -0.874", "H 1.529 1.698 1.367", "H 3.168 0.698 -1.336"], "saddle 3": ["C -0.129 -2.408 0.435", "O 0.497 -1.140 0.259", "Si -0.018 0.141 -1.651", "O 1.037 1.126 -0.836", "O 0.674 -1.205 -2.300", "O -0.455 1.057 -2.985", "O -2.102 1.266 1.450", "O 2.265 1.718 1.591", "O -1.521 -0.006 -0.968", "O 0.168 0.200 2.613", "H 0.034 -2.999 -0.475", "H 0.316 -2.940 1.291", "H -1.214 -2.300 0.602", "H 1.111 2.009 -1.232", "H 0.558 -1.298 -3.258", "H 0.229 1.257 -3.641", "H -0.653 0.662 2.322", "H -2.927 0.889 1.793", "H 3.105 1.245 1.689", "H 1.916 1.440 0.715", "H -1.943 0.798 0.599", "H -2.242 0.292 -1.547", "H 0.392 -0.632 1.105", "H 0.902 0.827 2.428"], "the products' complex": ["C 2.463 -1.273 1.121", "O 1.275 -0.610 0.686", "Si -0.335 0.996 -2.182", "O -0.253 1.764 -3.624", "O 1.189 0.749 -1.640", "O -1.183 2.018 -1.228", "O -2.140 0.711 0.982", "O -1.126 -0.429 -2.374", "O 0.204 1.236 2.337", "O -1.130 -1.677 0.064", "H 2.289 -1.810 2.068", "H 3.287 -0.553 1.258", "H 2.747 -1.998 0.346", "H 0.336 1.408 -4.304", "H 1.294 0.238 -0.794", "H -1.602 1.626 -0.423", "H -1.982 -0.233 0.744", "H -3.063 0.773 1.271", "H 0.977 0.052 1.364", "H -1.183 -1.008 -1.576", "H 0.156 0.989 3.272", "H -0.711 1.118 1.990", "H -1.307 -2.604 0.283", "H -0.204 -1.483 0.358"], "saddle 4": ["C -1.349 1.229 -0.948", "O -1.017 0.153 -0.094", "Si -0.394 0.332 1.526", "O -1.604 1.443 1.901", "O 0.433 0.528 3.069", "O -0.640 -1.322 1.729", "O 1.948 0.707 -1.423", "O 1.502 -1.662 -2.358", "O -0.982 -2.099 -1.442", "O 1.102 0.907 0.821", "H -0.614 2.051 -0.886", "H -1.365 0.867 -1.989", "H -2.344 1.643 -0.710", "H -1.489 1.869 2.762", "H -0.109 0.333 3.846", "H -0.266 -1.658 2.555", "H 1.774 -0.228 -1.797", "H 1.481 1.332 -2.002", "H 0.599 -1.920 -2.021", "H 2.117 -2.308 -1.977", "H -1.063 -2.846 -0.831", "H -1.026 -1.280 -0.862", "H 1.809 1.132 1.446", "H 1.498 0.799 -0.312"], "intermediate 3": ["C -1.435 1.364 -0.796", "O -1.007 0.213 -0.087", "Si -0.084 0.320 1.425", "O -1.423 0.889 2.285", "O 0.848 0.278 2.916", "O 0.274 -1.343 1.203", "O 2.178 0.373 -1.534", "O 1.239 -1.973 -1.067", "O -1.176 -1.729 -1.844", "O 0.991 1.416 0.683", "H -0.632 1.764 -1.440", "H -2.289 1.095 -1.438", "H -1.761 2.173 -0.119", "H -2.225 0.982 1.753", "H 0.557 0.928 3.569", "H 0.749 -1.707 1.966", "H 1.745 0.842 -0.771", "H 1.663 -1.080 -1.354", "H 0.328 -2.010 -1.540", "H 0.931 -1.788 -0.097", "H -1.752 -2.453 -1.552", "H -1.214 -1.033 -1.117", "H 1.690 1.700 1.290", "H 1.805 0.779 -2.332"], "saddle 5": ["C -1.889 -1.930 0.156", "O -0.588 -1.361 0.137", "Si 0.014 -0.383 -1.252", "O -1.018 0.890 -0.749", "O 1.554 -0.425 -0.528", "O 0.646 0.537 -2.603", "O -0.163 1.856 1.598", "O 2.344 1.926 0.684", "O -0.560 -1.557 -2.306", "O -0.183 -0.408 2.434", "H -2.650 -1.218 -0.206", "H -1.935 -2.838 -0.467", "H -2.141 -2.207 1.192", "H -1.042 1.610 -1.396", "H 1.602 -0.999 0.250", "H 1.238 1.259 -2.354", "H -0.142 0.750 2.119", "H 0.789 2.034 1.340", "H 2.543 2.616 0.033", "H 2.168 1.109 0.154", "H -0.593 1.627 0.722", "H -0.372 -1.342 -3.231", "H -0.309 -0.867 1.500", "H 0.687 -0.677 2.773"]}, "run_times": ["search by a learned potential (OrbMol-v2) plus a model of solvation (24 atoms): 670 s on 32 vCPUs (Intel Xeon).", "convergence of saddles, with the descents to their ends, by B3LYP-D4 in C-PCM water, in PySCF, 9 runs (24 atoms): 332 to 828 s each on 8 vCPUs (AMD EPYC, Intel Xeon).", "relaxation of the lowest candidates by B3LYP-D4 in C-PCM water, in PySCF, 8 runs (24 atoms): 49 to 525 s each on 8 vCPUs (AMD EPYC, Intel Xeon).", "vibrations by B3LYP-D4 in C-PCM water, in PySCF, 10 runs (24 atoms): 381 to 605 s each on 16 vCPUs (AMD EPYC, Intel Xeon).", "def2-TZVPD single points in PySCF, in four functionals in SMD water, and in ωB97M-V also in C-PCM and a vacuum, 20 runs (3 to 24 atoms): 18 to 732 s each on 4 vCPUs (AMD EPYC, Intel Xeon).", "search by a learned potential (OrbMol-v2) plus a model of solvation, 2 runs (12 atoms): 44 to 287 s each on 16 vCPUs (AMD EPYC).", "relaxation of the lowest candidates by B3LYP-D4 in C-PCM water, in PySCF, 5 runs (3 to 12 atoms): 15 to 133 s each on 4 vCPUs (AMD EPYC, Intel Xeon).", "vibrations by B3LYP-D4 in C-PCM water, in PySCF, 5 runs (3 to 12 atoms): 7 to 253 s each on 4 vCPUs (AMD EPYC, Intel Xeon).", "search by a learned potential (OrbMol-v2) plus a model of solvation, 3 runs (3 to 9 atoms): 10 to 208 s each on 4 vCPUs (AMD EPYC)."]}